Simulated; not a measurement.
{"formula": "Ba2GeP2", "space_group": "P2_1/c", "property": "lattice thermal conductivity", "of": {"temperature_K": 600}, "method": {"name": "the phonons' Boltzmann equation with three-phonon, four-phonon and isotope scattering, and wave-like tunnelling between branches, on forces from r²SCAN+rVV10", "program": "The DFT code, phono3py 4.13 and FourPhonon 1.3, with our own scripts for the force constants", "known_error": "In our test of r²SCAN near 300 K on 44 crystals that are bonded in three dimensions, it lay typically 13% above single crystals' measured values and 50% above polycrystals', and one in ten was off by a factor of 2."}, "notes": ["The crystal is taken as perfectly ordered, and any mixing of its elements on one kind of site, as in a solid solution, would usually lower the conductivity, and greatly if their masses differ widely.", "The conductivity is a mean over directions, for the perfect lattice as it is at 0 K, whether or not that survives to this temperature.", "The force constants were fitted to the forces in 70 randomly displaced supercells, with Born charges found by perturbation theory with r²SCAN.", "The strongest bonds set the cubic forces' share, which says little of a loosely held atom.", "The carriers' medians are weighted by the heat that each mode carries, and that of the free path needn't be the product of the other two. These medians follow whichever modes still carry the heat, so more scattering can raise them.", "Branches are counted from the lowest at each wavevector.", "The phonons' mesh has 343 wavevectors, and a listed mode's share of the heat is that of all its equivalent wavevectors together. The modes nearest Γ also stand for the longer waves that the mesh misses, so their shares, and those of the lowest frequencies, depend on the mesh.", "Tunnelling between branches is in the conductivity, and is left out of the shares of the heat and of the medians.", "An element's sites are numbered in the order in which the structure lists them.", "Wavevectors q are in the reciprocal axes of the conventional cell."], "caution": "The crystal's structure or ground state is in some doubt; see the notes after the results.", "structure": {"cell": {"a": 8.561, "b": 9.536, "c": 7.493, "beta": 105.97}, "sites": [["Ba", "4e", 0.0077, 0.1427, 0.2611], ["Ba", "4e", 0.4805, 0.6628, 0.0993], ["Ge", "4e", 0.357, 0.0296, 0.9737], ["P", "4e", 0.2369, 0.5988, 0.6582], ["P", "4e", 0.2446, 0.096, 0.6726]], "relaxed_in": "r²SCAN+rVV10", "starting_structure": "a calculated one from the Materials Project"}, "values": {"conductivity_W_per_m_K": 1.2, "conductivity_by_axis_W_per_m_K": {"a": 1.1, "b": 1.2, "c": 1.2}, "isotopically_pure_conductivity_W_per_m_K": 1.2, "conductivity_in_100_nm_grains_W_per_m_K": 0.93, "conductivity_by_axis_within_one_100_nm_grain_W_per_m_K": {"a": 0.86, "b": 0.96, "c": 0.99}, "frequency_below_which_heat_is_carried_in_100_nm_grains_cm-1": {"50%": 41, "90%": 85}, "percent_of_heat_by_the_lowest_three_branches_in_100_nm_grains": 72, "lattice_thermal_diffusivity_mm2_per_s": 0.84, "isochoric_heat_capacity_MJ_per_m3_K": 1.39, "heat_carriers": {"median_free_path_nm": 20, "median_speed_km_per_s": 2.2, "median_lifetime_ps": 8.1, "percent_of_heat_capacity_that_carries_half_the_heat": 0.84}, "frequency_below_which_heat_is_carried_cm-1": {"50%": 36, "90%": 75}, "percent_of_heat_by_frequency_cm-1": {"0 to 10": 2, "10 to 20": 14, "20 to 30": 19, "30 to 40": 22, "40 to 50": 19, "50 to 60": 8, "60 to 70": 5, "70 to 80": 3, "80 to 90": 2, "90 to 100": 2, "over 100": 5}, "percent_of_heat_by_branch": {"1": 30, "2": 21, "3": 27, "4": 4, "5": 2, "6": 1, "7 to 60": 15}, "modes_that_carry_the_most_heat": [{"branch": 3, "at": "q = (1/7, 0, 0)", "equivalent_wavevectors": 2, "frequency_cm-1": 24, "speed_km_per_s": 4.1, "lifetime_ps": 35, "percent_of_heat": 4.3}, {"branch": 3, "at": "q = (0, 1/7, 1/7)", "equivalent_wavevectors": 4, "frequency_cm-1": 34, "speed_km_per_s": 4.1, "lifetime_ps": 14, "percent_of_heat": 3.0}, {"branch": 3, "at": "q = (0, 1/7, 0)", "equivalent_wavevectors": 2, "frequency_cm-1": 20, "speed_km_per_s": 3.9, "lifetime_ps": 26, "percent_of_heat": 2.4}, {"branch": 1, "at": "q = (1/7, 1/7, 0)", "equivalent_wavevectors": 4, "frequency_cm-1": 16, "speed_km_per_s": 2.6, "lifetime_ps": 29, "percent_of_heat": 2.3}, {"branch": 1, "at": "q = (0, 1/7, 0)", "equivalent_wavevectors": 2, "frequency_cm-1": 10, "speed_km_per_s": 2.0, "lifetime_ps": 77, "percent_of_heat": 1.8}, {"branch": 3, "at": "q = (1/7, 0, −1/7)", "equivalent_wavevectors": 2, "frequency_cm-1": 26, "speed_km_per_s": 3.4, "lifetime_ps": 19, "percent_of_heat": 1.8}, {"branch": 1, "at": "q = (1/7, 1/7, −1/7)", "equivalent_wavevectors": 4, "frequency_cm-1": 17, "speed_km_per_s": 2.1, "lifetime_ps": 30, "percent_of_heat": 1.7}, {"branch": 3, "at": "q = (0, 0, 1/7)", "equivalent_wavevectors": 2, "frequency_cm-1": 30, "speed_km_per_s": 4.4, "lifetime_ps": 10, "percent_of_heat": 1.7}], "heat_capacity_weighted_anharmonic_linewidth_percent_of_frequency": 3.9, "cubic_forces_at_classical_thermal_displacements_percent_of_harmonic": 27, "four_phonon_percent_of_heat_carrying_phonons_scattering": 10, "tunnelling_percent_of_conductivity": 13}, "ground_state": {"method": "r²SCAN+rVV10", "program": "dft", "energy_above_hull_meV_per_atom": 0, "magnetic_order": "none"}, "notes_on_the_results": {"notes": ["The conductivity would be 10% higher without four-phonon scattering, and unchanged in the relaxation-time approximation.", "Our own correction for the longest sound waves, which phono3py's mesh samples poorly, gives 12% of the conductivity.", "The grains' walls are taken to scatter every phonon. The conductivity in grains includes 0.16 W/(m K) of tunnelling, which was calculated again with the walls' scattering added to the modes' widths. The values by axis within one grain include tunnelling.", "Tunnelling isn't calculated again for the mean values without four-phonon scattering and with one isotope of each element, but is held at 0.16 W/(m K).", "By the fitted force constants, the lowest optical mode at Γ is 57 cm⁻¹, moving the atoms mostly along a, with 93% of its kinetic energy on Ba (58% on Ba2 and 34% on Ba1); and the lowest mode of the waves that double the cell, at q = (0, 1/2, 0), is 34 cm⁻¹, with 70% of its kinetic energy on Ba (37% on Ba1 and 33% on Ba2), 16% on Ge and 14% on P. Under 40 cm⁻¹ the fit can be off by tens of cm⁻¹, and can hide a weak instability. A mode can be low because its atoms are heavy, so these shares needn't show which atom is held most loosely.", "A separate calculation of its harmonic spectrum, by frozen waves, found no imaginary mode at its own wavevectors.", "The remaining notes are on the crystal's structure and ground state.", "At its size, the gap in r²SCAN+rVV10 is typically 20 to 40% too narrow, by our tests, and can be under half the real one."]}, "run_times": {"this_property": ["Drawing of randomly displaced supercells: 2 s on 4 vCPUs (AMD EPYC).", "r²SCAN+rVV10 single point, 74 runs: from 11 s (60 atoms, 4 k-points) to 45 s (100 atoms, 2×2×2 k-mesh) on 16 vCPUs (AMD EPYC), summing to 26 min.", "r²SCAN DFPT permittivity and Born charges with their ground state (20 atoms, 40 k-points, further k-points of its own for the field's response): 2.7 min on 16 vCPUs (AMD EPYC).", "phono3py and FourPhonon, phonon Boltzmann transport with three-phonon scattering and randomly sampled four-phonon processes, after a fit of force constants to given forces (20 atoms, 343 three-phonon q-points): 6.4 min on 16 vCPUs (AMD EPYC).", "Together these used 9.5 vCPU-hours."]}}